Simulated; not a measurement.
{"formula": "NaBiZnCl6", "space_group": "P-31c", "property": "orbital make-up of the electronic states", "method": {"name": "r²SCAN+rVV10, with Löwdin's projections of the states", "program": "our DFT code", "known_error": "In our tests on 61 crystals, our DFT code and VASP agreed within 0.05 eV on a centre and 1 point on a share nine times in ten, but another choice of orbitals often changes a share by 10 to 60% of itself, and typically moves a centre by 0.1 eV, or by 0.3 for an early metal's d and 0.7 for a metal's p."}, "notes": ["Our DFT code projects the states on free atoms' orbitals, made orthogonal by Löwdin's method, and our own script averages over energy, so counts and shares are approximate.", "A shell's centre is the mean energy of the middle 80% of its filled states, over all its element's atoms, and its marks are the means around their 10% and 90% points. Its count includes its share of the bonds, so a formally empty shell has one too.", "In our tests against measurement (in arXiv:1505.05245 and arXiv:2007.11150), r²SCAN put the d states of Zn and Cd 1.6 to 3.2 eV too high.", "Energies are from the valence-band top, and states are counted down to −17 eV. A shell may have gaps between its marks, so its centre is a mean and needn't be a level. Weight in a distant band can pull a mark far out, and the centre too.", "The shares of the highest filled and the lowest empty state are means over any states that are degenerate with them. Those within 0.3 eV can differ, since a flatter band nearby can outweigh that state.", "The rest of the states lies in shells that aren't named, such as most elements' outer s, or in no orbital, as between the atoms. Most metals' empty p shells aren't projected on, so their neighbours' counts and shares take in part of that weight.", "These states are calculated without spin–orbit coupling, which would split Bi 6p.", "The remaining notes are on the crystal's structure and ground state.", "Without spin–orbit coupling, the gap in r²SCAN+rVV10 of a compound of Pb, Bi or Po can be far wider than the real one, as it is in PbTe and Bi₂Te₃.", "With spin–orbit coupling a gap in r²SCAN+rVV10 is usually too narrow, so it needn't be nearer the real one than the gap without."], "structure": {"cell": {"a": 6.62, "c": 11.958}, "sites": [["Na", "2b", 0, 0, 0], ["Bi", "2c", "1/3", "2/3", 0.25], ["Zn", "2d", "2/3", "1/3", 0.25], ["Cl", "12i", 0.0296, 0.3665, 0.6293]], "relaxed_in": "r²SCAN+rVV10", "starting_structure": "a calculated one from the Alexandria database"}, "values": {"filled_shells": {"Bi 6s": {"electrons_per_atom": 2.0, "centre_eV": -8.66, "lower_mark_eV": -12.6, "upper_mark_eV": -1.0}, "Bi 6p": {"electrons_per_atom": 1.8, "centre_eV": null, "lower_mark_eV": null, "upper_mark_eV": -2.2}, "Zn 3d": {"electrons_per_atom": 10.0, "centre_eV": -5.12, "lower_mark_eV": -5.3, "upper_mark_eV": -4.2}, "Cl 3p": {"electrons_per_atom": 5.6, "centre_eV": -1.67, "lower_mark_eV": -3.7, "upper_mark_eV": -0.5}}, "shares_within_0.3_eV_of_the_valence_band_top_percent": {"Cl 3p": 85, "Bi 6s": 14, "the rest": 1}, "shares_within_0.3_eV_of_the_conduction_band_bottom_percent": {"Bi 6p": 65, "Cl 3p": 23, "the rest": 12}, "shares_of_the_highest_filled_state_percent": {"Cl 3p": 85, "Bi 6s": 13, "the rest": 1}, "shares_of_the_lowest_empty_state_percent": {"Bi 6p": 62, "Cl 3p": 20, "the rest": 18}}, "ground_state": {"method": "r²SCAN+rVV10", "program": "our DFT code", "energy_above_hull_meV_per_atom": 18, "magnetic_order": "none"}, "notes_on_the_results": {"notes": ["Part of Bi 6p lies far down, among the s bands, which pull its lower mark down to −14.1 eV, and can pull its centre too, which comes out at −4.59 eV, so neither is given as a value."]}, "run_times": {"this_property": ["Our DFT code, r²SCAN+rVV10 single point with density of states (18 atoms, 75 k-points, 500-point k-mesh for the density of states): 14 s on 16 vCPUs (AMD EPYC)."]}}